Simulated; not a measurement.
{"formula": "BaSeS2", "space_group": "P-42_1m", "property": "core-level shift in X-ray photoemission", "of": {"line": "Se 3d", "reference": "2H-NbSe₂, in space group 194"}, "method": {"name": "r²SCAN without spin–orbit coupling, with a core electron taken out of one atom in a supercell of 32 atoms, and the valence electrons relaxed (ΔSCF). Our own script subtracts the reference crystal's result", "program": "VASP 6.6.1, with our DFT code and pydefect 0.10.1 for a charged supercell's images", "known_error": "In our tests on 31 lines of mostly covalent crystals with a gap and no oxygen or halogen, it missed the measured shifts by 0.3 eV on average, usually too high, and by about 0.9 in diamond, AlN and ZnS, while in ionic oxides most shifts were about 1 eV too high."}, "notes": ["The hole leaves the supercell charged. The screening part includes a correction of +0.35 eV for its periodic images, with the electrons' permittivity of 6.1 to 6.4 that our DFT code gives in r²SCAN.", "Counted from the valence band's top, as the known error's measurements of such crystals are too, a shift tells as much of that top as of the atom's charge. Counted from the Fermi level, as most spectra are, the line would lie higher by up to that top's real distance from the conduction band. The top is r²SCAN's, whose error differs between kinds of state, so a small shift between two crystals with unlike tops may be the functional's.", "A positive shift is a higher binding energy than the reference's. The initial-state part is from the level's depth in the ground state, and the screening part is positive where the hole is screened less well than in the reference. Satellites, vibrations and surfaces are left out.", "The level's depth is from the crystal's own cell, and the screening part from two runs of the supercell with the same settings, with the hole and without. There the hole's atom is a species of its own, and the others may have softer PAW files.", "The reference was calculated at its measured structure.", "The remaining notes are on the crystal's structure and ground state.", "The gap in r²SCAN+rVV10 is typically 20 to 30% too narrow, by our tests."], "values": {"binding_energy_from_the_valence_band_top_eV": 54.98, "binding_energy_shift_eV": 1.88, "initial_state_part_eV": 1.11, "screening_part_eV": 0.77, "counted_from": "the valence band's top", "reference_counted_from": "the Fermi level"}, "structure": {"cell": {"a": 7.051, "c": 4.088}, "sites": [["Ba", "2a", 0, 0, 0], ["Se", "2c", 0, 0.5, 0.1783], ["S", "4e", 0.1855, 0.6855, 0.4838]], "relaxed_in": "r²SCAN+rVV10", "starting_structure": "a calculated one from the Open Quantum Materials Database"}, "ground_state": {"method": "r²SCAN+rVV10", "program": "our DFT code", "energy_above_hull_meV_per_atom": 0, "magnetic_order": "none"}, "run_times": {"this_property": ["Our DFT code, r²SCAN DFPT permittivity and Born charges with their ground state (8 atoms, 80 k-points, further k-points of its own for the field's response): 43 s on 4 vCPUs (AMD EPYC).", "pydefect, image-charge correction: 2 s on 4 vCPUs (AMD EPYC).", "Its runs, timed or not, include those on its reference."]}}